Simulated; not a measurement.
{"formula": "Ti3Cu3Ga2", "space_group": "Pmmm", "property": "optical response and colour of a metal", "method": {"name": "r²SCAN", "program": "dft", "known_error": "In our tests on 21 metals, its reflectance near 633 nm missed the measured one by 4 percentage points in the median, but by 19 to 28 in copper, TiN and AuAl₂, and in an earlier test by 38 in VN."}, "notes": ["The spectrum is that of independent particles, without local fields or spin–orbit coupling. The free electrons' damping isn't calculated, but taken as 0.1 eV. The transitions between bands are smeared by 0.1 eV, and their lifetimes, which would smooth peaks and dips, are left out.", "A reflectance is a flat surface's at normal incidence, and the colour is that of its mirror reflection in daylight. They and ε are means over polarisations. The film is free-standing and has that mean ε, and the sunlight is AM1.5G. The sphere is far smaller than the wavelength, and a value for a range is a mean over photon energy.", "r²SCAN puts the filled d bands of Cu too high, so any transitions from them begin too low, in a true metal by some tenths of an eV. These are the figures of the magnetic order that is given, and can change much with that order. The plasma energy and colour can be far off if the moments are false.", "The lowest plasmon is taken as the first energy at which ε₁ rises through zero with an ε₂ under 2, or under 5 if that zero is sharp. The strongest peak of energy loss can lie far higher. Over 8 eV ε₁ often grazes zero, so the plasmon can be many eV wide, and another zero could have counted. Its energy hasn't been tested against measurement.", "The remaining notes are on the crystal's structure and ground state.", "r²SCAN can give a metal moments that are too large, or that the real one lacks, and can choose the wrong order."], "caution": "The crystal's structure or ground state is in some doubt; see the notes after the results.", "values": {"unscreened_plasma_energy_of_free_electrons_eV": 3.75, "least_unscreened_plasma_energy_over_polarisations_eV": 3.36, "polarisation_of_plasmon_and_onset": "along b", "lowest_plasmon_eV": 15.46, "interband_onset_eV": null, "reflectance_percent": {"450 nm": 44, "550 nm": 50, "633 nm": 52, "650 nm": 52}, "permittivity_at_633_nm": {"ε1": -0.18, "ε2": 18}, "interband_ε2": {"0.5 eV": 50, "0.75 eV": 42, "1 eV": 31, "1.25 eV": 26, "1.5 eV": 23, "2 eV": 17, "3 eV": 11, "5 eV": 11}, "plasmonic_quality_−ε1/ε2_at_633_nm": 0.01, "colour_CIELAB": {"L*": 76, "a*": 0, "b*": 6, "C*": 6}, "sunlight_absorbed_by_an_opaque_piece_percent": 45, "daylight_through_a_10_nm_film_percent": 28, "width_of_hyperbolic_range_eV": 0.0, "absorption_of_a_small_sphere_in_water_um2_per_um3": {"400 to 700 nm": 17, "700 to 1350 nm": 5.9}, "mean_interband_ε2_from_800_to_2500_nm": 33}, "structure": {"cell": {"a": 3.97, "b": 4.034, "c": 7.123}, "sites": [["Ti", "1a", 0, 0, 0], ["Ti", "1c", 0, 0, 0.5], ["Ti", "1f", 0.5, 0.5, 0], ["Cu", "1h", 0.5, 0.5, 0.5], ["Cu", "2r", 0, 0.5, 0.2649], ["Ga", "2s", 0.5, 0, 0.2622]], "relaxed_in": "r²SCAN", "starting_structure": "a calculated one from the Alexandria database"}, "ground_state": {"method": "r²SCAN", "program": "dft", "energy_above_hull_meV_per_atom": 80, "magnetic_order": "ferromagnetic", "kind_of_order_is_decided_in_this_method": false}, "notes_on_the_results": {"notes": ["The free electrons' plasma energy is 3.75 eV (3.7 along a, 4.1 along b and 3.4 along c). The plasmon is given for light polarised along b, where the crystal conducts best. That polarisation's ε₁ first rises through zero at 1.80 eV, but with an ε₂ of 16 that is too damped to count as a plasmon. The lowest zero that is sharp, or has little loss, is the plasmon at 15.46 eV.", "For light polarised along b, the ε₂ of the transitions between bands is already over 1 at 0.3 eV, the lowest energy that is looked at, so no onset is given. A clear window, in which it stays under 1 just above the plasmon, is looked for only where the plasmon lies under 5 eV.", "At 633 nm, by axis, ε is 3.1 + 17i along a, 0.82 + 15i along b and −4.4 + 22i along c. Depending on the polarisation, it reflects 48% along a, 49% along b and 59% along c, a contrast of 11 points.", "The absorption of a small sphere of it in water has no strong, clear peak between 0.5 and 5 eV, but rises to 46 μm² per μm³ by 5 eV. The sphere's plasmon needs ε₁ near −3.5 and a small ε₂.", "From 0.61 eV to 3.04 eV, ε₁ is negative for one polarisation and positive for another, and that is the widest of several such stretches. But to count as hyperbolic it has to be larger in size than ε₂ in both, and no such range is 0.05 eV wide. Within that stretch it comes nearest at 1.16 eV, where ε is −2.0 + 22i along a, −9.1 + 27i along b and 8.1 + 33i along c.", "The remaining notes are on the crystal's structure and ground state.", "The magnetic order is undecided, since the lowest states are too close to rank with confidence."]}, "run_times": {"this_property": ["r²SCAN single point with independent-particle optics (8 atoms, 960 k-points, 240-point k-mesh for the optics, 113 bands, k·p interpolation between the k-points, spin-polarised): 54 s on 16 vCPUs (AMD EPYC)."]}}